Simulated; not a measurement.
{"property": "capture of carriers at a defect's level", "host": "zinc-blende CdTe", "formula": "CdTe", "space_group": "F-43m", "defect": "an interstitial Te", "symbol": "Te_i", "level": "(+2/+1)", "series": ["Capture at the levels of Te_i in zinc-blende CdTe", "Capture at the (+2/+1) level of Te_i in zinc-blende CdTe, alone and with a neighbouring defect", "Capture at the (+2/+1) level of interstitials in zinc-blende CdTe", "Capture at the (+2/+1) level of interstitial Te, in several hosts"], "method": "Every value is calculated by DFT, and not measured, in our plane-wave PAW DFT code. Each is under its method's name: the screened hybrid HSE06; DD-r²SCAN, which is r²SCAN with a share of 1/ε∞ = 0.133 of unscreened exact exchange; the middle-range hybrid HISS; or plain r²SCAN, whose gap is too narrow. The cell has 216 sites, on r²SCAN's lattice, with one mean-value k-point and smooth cutoffs centred on 330 eV (HSE06 and HISS) and 540 eV (DD-r²SCAN and r²SCAN). The defect's runs and the band edges take large frozen cores for Cd and Te. Each charge's start came from a search of many sites, shapes and spins in r²SCAN and HSE06. HSE06 relaxed those starts. To find two states that a downhill path joins, one charge's structure is then given the other charge and relaxed. Each method relaxed both states at those spins, and followed each along the line through the minima, with closed shells kept unpolarised. Lower electronic states were searched for at both minima's structures, and not at the other points. The points take a looser SCF tolerance than the default, which moved a test's energy by under 0.2 meV. Where the carrier leaves its orbital on the defect, the difference of the two curves is extended as a straight line. Levels have Kumagai and Oba's correction (Phys. Rev. B 89, 195205), and count from that method's own band edges. The ions beyond the cell are added, as a second vibration that a point charge displaces, to the relaxation energies, Huang–Rhys factors, light, barriers and cross-sections. Cross-sections follow Alkauskas, Yan and Van de Walle (Phys. Rev. B 90, 075202), on each method's anharmonic curves. All take HSE06's electron–phonon coupling with the bands within 26 meV of the edge, uncorrected for the cell's charge, and a point charge's Sommerfeld factor at HSE06's harmonic mean mass. That analysis is by our own code. There is no spin–orbit coupling, dispersion term, vibrational entropy or narrowing of the gap by vibrations.", "lab_check": {"result": "This kind missed most of the marks that were set before it was compared with measurements. Only its levels passed. The figures are HSE06's, mostly for Si, Ge and GaN, and no gate oxide or silicon nitride was checked.", "levels": "Passed in HSE06 and DD-r²SCAN, and missed in the other two. 55 of 57 were found, and missed by 0.13 eV on average (10% of the gap), and by up to 0.67. DD-r²SCAN's missed by 0.13, HISS's by 0.18 and r²SCAN's by 0.28. Differences within a host missed by 0.14 eV, which is 90% of their mean size, though those over 0.2 eV had the right sign in 93% of pairs. The only three in oxides (Ga₂O₃ and ZnO) were all about 0.4 eV too shallow (34 to 71% of their depth). HSE06's gaps of GaN and AlN are 8% too narrow, and the other hybrids' 5 to 16% too wide. Oxides' gaps may be further off.", "relaxation_energies": "Missed. 20 were too large by 0.17 eV on average (53% of the measured mean), as an offset and not a factor, and the other hybrids' were larger still. In GaN about 0.07 eV of that comes from how the measured ones are defined. Changes within a host were good to 28%, and those over 0.1 eV had the right sign in 96% of pairs. Ten phonon energies were 37% too low, largely as they leave out the ions beyond the cell.", "light": "Missed. All 16 energies were too low, by 0.45 eV on average (17%; DD-r²SCAN's missed by 12% and HISS's by 11%) and by up to 1.3 in ZnO, though changes over 0.2 eV within a host all had the right sign. Ten widths in GaN were within 11% on average, but their order was unreliable.", "cross_sections": "Missed badly. 30 of 44 got a value. The 16 that release under three times their relaxation energy were off by a median factor of 10, and by up to 10⁵. The other 14 were off by a median factor of about 6,000, and by up to 10¹⁰ or more, nearly all too low, as were all 7 at attractive centres.", "barriers": "Missed. The cross-sections' own had a value for only 11, which missed by 0.02 eV on average, or as much as their size. Of the 16 classical barriers on the curves, 8 were under 0.1 eV, and the rest were 0.12 to 2.3 eV. So a high barrier or a small cross-section here doesn't show that the real capture is slow."}, "known_error": "A random sample, of 69 levels of 25 defects, was repeated in HSE06 in a cell about twice as large, at one k-point. In gaps over 2 eV the levels moved by 0.3% of the gap on average, the relaxation energies by 1.5% of their mean and the barriers by 5% of theirs. In narrower gaps those were 1.3%, 7% and 27%, the last mostly in a few cases. Cross-sections typically moved under twofold, but at worst by over 10⁵ (in Ge). By the later, fuller set of those repeats, about one in nine distances between the minima, and one in seven Huang–Rhys factors, moved by 10% or more. Searching 26 crossings in all coordinates changed their barriers by about 20% of their mean, and lowered 5 by over 0.1 eV. In a small cell, VASP's HSE06 repeated 172 sums of the two relaxation energies to 0.3% of their mean in the wider gaps, and to 0.5% in the narrower. In one more it ended in another electronic state, and was 55% higher. A barrier that rests on an extended curve is rough. Searching 47 defects again, with three times the random moves, found a state that was over 0.1 eV lower at 5 of their 154 stable charges (3%), all in oxides.", "definitions": "Q is the mass-weighted distance along the straight line from the higher charge's minimum (x = 0) to the lower's (x = 1). A charge's relaxation energy is its energy at the other's structure above its own minimum. Its phonon energy is from the cell's curvature along Q about that minimum, and its Huang–Rhys factor counts the phonons in its relaxation. A barrier on the curves is the least classical energy at which the two states meet, with the carrier at its band's edge. Tunnelling or a crossing off the line can make a real activation energy far lower, and a repulsive centre's field adds to it. Marcus's is (released − λ)²/4λ, for the mean relaxation energy λ, where the two are within twofold. A capture is inverted if it releases more than the final charge's relaxation energy. Light's energies are vertical ones, between the level and that band's edge. They're given where they lie in the gap and both charges keep the carrier on the defect, and don't show that it glows. A width is at half height, for a Gaussian. It takes one vibration along the line for all those in the cell, and so is narrower than they would give wherever soft and stiff ones both take part. A cross-section is for direct capture by many phonons alone, into one final structure, and is the coefficient over √(3kT/m), with the density-of-states mass. It leaves out capture through excited or hydrogen-like states, other vibrations, Auger capture and light, so a real one can be far larger. The carrier is taken to be in its band, though many oxides trap holes by themselves. A host's atom between the sites, with an empty site beside it, has sometimes just swung aside by about 1 Å, with its bonds whole. A small v is a vacancy.", "notes_with_values_in_HSE06_unless_they_name_another_method": ["Some of these results are doubtful; see the notes after them."], "band_gap_eV": {"HSE06": 1.51, "DD-r²SCAN": 1.8, "HISS": 1.85, "r²SCAN": 1.17}, "level_above_valence_band_eV": {"HSE06": 0.1, "DD-r²SCAN": 0.11, "HISS": 0.21, "r²SCAN": -0.15}, "distance_between_the_minima_u½Å": {"HSE06": 18.01, "DD-r²SCAN": 16.74, "HISS": 18.48, "r²SCAN": 18.78}, "longest_move_of_an_atom_Å": {"HSE06": 1.0, "DD-r²SCAN": 1.05, "HISS": 1.1, "r²SCAN": 1.32}, "part_of_each_relaxation_energy_from_ions_beyond_the_cell_eV": 0.04, "states": [{"charge": 2, "net_spin_μB": 0, "structure_in_HSE06": "One Te lies between the sites, with 1 Te at 2.76 Å and 3 Cd at 2.88 to 3.09 Å. One Te lies between the sites, with 3 Te at 2.76 to 3.41 Å and 1 Cd at 2.95 Å. A 4-fold site of Te is empty, 1.19 Å from the Te and 1.78 Å from the Te. Those two atoms are 2.76 Å apart. Of the host's other atoms, these have drawn apart: Te–Cd from 2.84 to 4.41 Å.", "relaxation_is_a_rough_one_from_an_extended_curve_in": "HSE06, DD-r²SCAN and r²SCAN", "relaxation_energy_eV": {"HSE06": 0.76, "DD-r²SCAN": 1.09, "HISS": 0.83, "r²SCAN": 0.79}, "phonon_energy_meV": {"HSE06": 12, "DD-r²SCAN": 11, "HISS": 12, "r²SCAN": 8}, "Huang_Rhys_factor": {"HSE06": 64.0, "DD-r²SCAN": 99.0, "HISS": 66.0, "r²SCAN": 94.0}}, {"charge": 1, "net_spin_μB": 1, "structure_in_HSE06": "One Te lies between the sites, with 1 Te at 2.69 Å and 3 Cd at 2.85 to 3.21 Å. One Te lies between the sites, with 2 Te at 2.69 to 3.44 Å and 3 Cd at 2.82 to 3.35 Å. A 4-fold site of Te is empty, 1.37 Å from the Te and 1.51 Å from the Te. Those two atoms are 2.69 Å apart.", "relaxation_energy_eV": {"HSE06": 1.31, "DD-r²SCAN": 1.02, "HISS": 1.43, "r²SCAN": 0.79}, "phonon_energy_meV": {"HSE06": 12, "DD-r²SCAN": 8, "HISS": 13, "r²SCAN": 8}, "Huang_Rhys_factor": {"HSE06": 110.0, "DD-r²SCAN": 120.0, "HISS": 110.0, "r²SCAN": 93.0}}], "electron_capture": {"reaction": "Te_i(+2) + e⁻ → Te_i(+1)", "centre": "attractive", "energy_released_eV": {"HSE06": 1.41, "DD-r²SCAN": 1.68, "HISS": 1.64, "r²SCAN": 1.32}, "barrier_rests_on_an_extended_curve_in": "HSE06, DD-r²SCAN, HISS and r²SCAN", "barrier_on_the_curves_eV": {"HSE06": 0.0, "DD-r²SCAN": 0.25, "HISS": 0.02, "r²SCAN": 0.23}, "Marcus's_barrier_eV": {"HSE06": 0.03, "DD-r²SCAN": 0.09, "HISS": 0.06, "r²SCAN": 0.09}, "emitted_light_eV": {"HSE06": 0.1, "DD-r²SCAN": 0.66, "HISS": 0.21, "r²SCAN": 0.54}, "its_width_at_0_K_eV": {"DD-r²SCAN": 0.18, "r²SCAN": 0.14}, "no_cross_section": "No usable electron–phonon coupling was obtained."}, "hole_capture": {"reaction": "Te_i(+1) + h⁺ → Te_i(+2)", "centre": "repulsive", "energy_released_eV": {"HSE06": 0.1, "DD-r²SCAN": 0.11, "HISS": 0.21, "r²SCAN": -0.15}, "barrier_on_the_curves_eV": {"HSE06": 0.43, "DD-r²SCAN": 0.32, "HISS": 0.47, "r²SCAN": 0.39}, "Marcus's_barrier_eV": {"HSE06": 0.21, "DD-r²SCAN": 0.21, "HISS": 0.19, "r²SCAN": 0.28}, "absorbed_light_that_frees_the_carrier_eV": {"HSE06": 1.41, "DD-r²SCAN": 1.14, "HISS": 1.64, "r²SCAN": 0.64}, "direct_multiphonon_cross_section_at_300_K_cm²": {"HSE06": 1.7e-23, "HISS": 5.1e-24}, "its_range_among_the_hybrids_in_decades": 0.5, "in_HSE06": {"coupling_eV_per_u½Å": 0.0024, "coupling_taken_at": "Te_i(+2)", "Sommerfeld_factor_at_300_K": 0.038, "coefficient_at_300_K_cm³_per_s": 2.2e-16, "cross_section_cm²": {"150 K": "under 1e-24", "450 K": 5.3e-21}, "its_activation_energy_near_300_K_eV": 0.45}}, "agreement_between_methods": {"the_level_lies": {"in the gap's lower half": "HSE06, DD-r²SCAN and HISS", "outside the gap": "r²SCAN"}, "the_lower_barrier_on_the_curves_is": {"the electron's": "HSE06, DD-r²SCAN, HISS and r²SCAN"}, "the_electron's_capture_is": {"inverted": "HSE06, DD-r²SCAN, HISS and r²SCAN"}, "the_hole's_capture_is": {"not inverted": "HSE06, DD-r²SCAN, HISS and r²SCAN"}, "range_of_λ_among_the_hybrids_as_percent_of_its_mean": 9}, "atoms_in_HSE06": {"orbital_that_takes_the_carrier": "By Löwdin's projections at x = 0.44 and one k-point, which can make like atoms differ, it has 39% on Te1 (mostly p), 31% on Te3 (mostly p) and 7% on Te2 (mostly p), and 3% on the half of the atoms that is furthest from the defect.", "bonds_and_near_distances_that_change_most_Å_from_+2_to_+1": ["Te3–Cd5 4.407 → 2.846", "Te3–Te1 2.764 → 3.847", "Cd2–Te1 3.639 → 3.347", "Te2–Cd2 2.936 → 3.193", "Cd4–Te1 3.551 → 3.307", "Te3–Cd2 3.012 → 2.816"], "columns": "atom | place at x = 0, in Å from the defect's middle | move to x = 1, in Å | moments at x = 0 and 1, in μB | Bader charges likewise", "nearest_atoms": ["Te1 | 0.16 1.06 1.05 | -0.03 -0.19 -0.19 | 0.00 0.42 | -0.03 -0.18", "Te2 | 0.20 -0.92 -0.87 | -0.02 -0.10 -0.19 | 0.00 0.32 | -0.37 -0.26", "Te3 | 2.24 2.64 0.15 | 0.75 0.58 -0.32 | 0.00 0.03 | -0.35 -0.60", "Cd1 | -2.25 -1.92 -1.99 | -0.05 -0.08 -0.05 | 0.00 0.01 | 0.61 0.60", "Cd2 | 1.30 1.33 -2.40 | 0.27 0.35 0.35 | 0.00 0.01 | 0.63 0.63", "Cd3 | -2.45 2.17 1.88 | 0.06 -0.39 -0.13 | 0.00 0.01 | 0.60 0.60", "Cd4 | 1.61 -2.14 1.59 | -0.05 0.13 0.06 | 0.00 0.01 | 0.64 0.63", "Te4 | -0.43 3.36 3.49 | 0.04 -0.07 -0.24 | 0.00 0.01 | -0.61 -0.63", "Te5 | -0.33 -3.45 -3.48 | -0.04 -0.07 -0.07 | 0.00 0.00 | -0.62 -0.63", "Cd5 | 4.94 5.18 -2.23 | -0.32 -0.33 0.40 | 0.00 0.01 | 0.60 0.62"]}, "curves_in_HSE06": {"columns": "x | Q in u½Å | the cell's energy in eV above its own minimum, of Te_i(+2) | of Te_i(+1). Brackets mark a point that the curve leaves out, as one charge's electrons are changing their state there or before it, and a dash one that wasn't obtained.", "points": ["-0.51 | -9.20 | 2.665 | –", "-0.41 | -7.34 | 1.454 | –", "-0.29 | -5.30 | 0.644 | –", "-0.19 | -3.43 | 0.234 | (1.825)", "0.00 | 0.00 | 0.000 | 1.269", "0.11 | 2.00 | 0.052 | 0.947", "0.22 | 4.00 | 0.177 | 0.720", "0.33 | 6.00 | 0.333 | 0.564", "0.44 | 8.00 | 0.486 | 0.453", "0.56 | 10.01 | 0.608 | 0.362", "0.67 | 12.01 | 0.680 | 0.268", "0.78 | 14.01 | 0.689 | 0.157", "0.89 | 16.01 | (0.648) | 0.050", "1.00 | 18.01 | (0.617) | 0.000", "1.20 | 21.56 | (0.910) | 0.296", "1.27 | 22.85 | (1.250) | 0.638", "1.37 | 24.60 | (2.081) | 1.469", "1.45 | 26.09 | (3.299) | 2.688"]}, "host_crystal": {"primitive_cell_Å": ["3.2787 -3.2787 0.0000", "-3.2787 0.0000 -3.2787", "3.2787 3.2787 0.0000"], "supercell_matrix": [[-3, -6, -3], [-3, 0, 3], [-3, 0, -3]], "nearest_image_Å": 19.7, "means_over_directions_in_r²SCAN": {"optical_permittivity": 7.52, "static_permittivity": 10.7, "mean_longitudinal_optical_phonon_meV": 20}, "masses_of_one_band_and_valley_in_HSE06": {"electron": {"density_of_states": 0.097, "harmonic_mean": 0.097}, "hole": {"density_of_states": 0.79, "harmonic_mean": 0.22}}}, "notes_on_the_results": {"notes_with_values_in_HSE06_unless_they_name_another_method": ["The search for starts, in HSE06 or r²SCAN, met a state a little under its own lowest Te_i(+2), at this charge or another, in which the host had rearranged further or another defect had formed. That state wasn't taken as a start.", "At the other charge's structure Te_i(+2) has a lower electronic state than the one whose values are given: by 0.27 eV in HISS (net spin 2 μB).", "In HSE06, DD-r²SCAN, HISS and r²SCAN an atom moves by over 0.6 Å, so one straight vibration describes the change only roughly.", "In DD-r²SCAN and r²SCAN an atom ended over 0.25 Å from its start, so the values are for another structure than HSE06's.", "In DD-r²SCAN the carrier changes its orbital on the defect between the minima. The curves keep to one orbital, so barriers beyond that change are less sure.", "In HISS the relaxation energy of Te_i(+2) is from a calculated point that the curves leave out, where the carrier has partly spread. The extended curve passes above it, at 0.93 eV, since the spreading lowers that point and the extension can overshoot.", "In r²SCAN the level lies outside the gap, so one of the two charges would give up its carrier to a band."]}, "run_times": ["HSE06 relaxation and search for lower electronic states in our DFT code, 3 runs (217 atoms): 44 to 86 s each on one H100.", "HSE06 in our DFT code: both charges' relaxations, the points of both curves, and the searches for lower electronic states (217 atoms): 587 s on one H100.", "HSE06 relaxation of the perfect supercell, and band edges in the primitive cell, in our DFT code (216 atoms): 21 s on one H100.", "HSE06 electron–phonon couplings with the band edges in our DFT code (217 atoms): 137 s on one H100.", "DD-r²SCAN in our DFT code: both charges' relaxations, the points of both curves, and the searches for lower electronic states (217 atoms): 1,847 s on one H100.", "DD-r²SCAN relaxation of the perfect supercell, and band edges in the primitive cell, in our DFT code (216 atoms): 25 s on one H100.", "HISS in our DFT code: both charges' relaxations, the points of both curves, and the searches for lower electronic states (217 atoms): 661 s on one H100.", "HISS relaxation of the perfect supercell, and band edges in the primitive cell, in our DFT code (216 atoms): 27 s on one H100.", "r²SCAN in our DFT code: both charges' relaxations, the points of both curves, and the searches for lower electronic states (217 atoms): 10,428 s on 32 vCPUs (Intel Xeon 6975P-C).", "r²SCAN relaxation of the perfect supercell, and band edges in the primitive cell, in our DFT code (216 atoms): 107 s on 32 vCPUs (Intel Xeon)."]}